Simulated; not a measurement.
{"formula": "Li2ZnSiO4", "space_group": "P2_1/c", "property": "Bader charges", "method": {"name": "r²SCAN, with Bader's analysis of the density", "program": "our DFT code", "known_error": "In our tests on over 100 crystals, our DFT code's and VASP's mean charges of an element differed by 0.01 e in the median, and by about 0.3 e at most, in perchlorates, where our DFT code's match a calculation with all the electrons."}, "notes": ["A Bader charge is not an oxidation state: in a salt it's usually smaller, and in an alloy it also counts how the atoms share the space.", "Our own script averages the atoms' charges, and gives any maximum of the density on a bond between two like atoms of a non-metal or metalloid to those atoms.", "The remaining notes are on the crystal's structure and ground state.", "A real form can lie above another if it is made at high pressure or temperature. DFT can also misrank two forms, as r²SCAN puts rutile above anatase, and hcp Co above bcc.", "The gap in r²SCAN is typically 20 to 30% too narrow, by our tests."], "caution": "The crystal's structure or ground state is in some doubt; see the notes after the results.", "structure": {"cell": {"a": 5.023, "b": 10.603, "c": 7.97, "beta": 128.45}, "sites": [["Li", "4e", 0.0388, 0.0761, 0.2405], ["Li", "4e", 0.1843, 0.1634, 0.9944], ["Zn", "4e", 0.3099, 0.665, 0.0003], ["Si", "4e", 0.4345, 0.0874, 0.7471], ["O", "4e", 0.1075, 0.0893, 0.7466], ["O", "4e", 0.2443, 0.6604, 0.5388], ["O", "4e", 0.3252, 0.16, 0.5309], ["O", "4e", 0.4489, 0.0574, 0.2453]], "relaxed_in": "r²SCAN", "starting_structure": "a calculated one from the Materials Project"}, "values": {"mean_charges_e": {"Li": 0.9, "Zn": 1.32, "Si": 3.31, "O": -1.61}, "mean_basin_volumes_Å3": {"Li": 3.0, "Zn": 10.6, "Si": 2.8, "O": 15.9}}, "ground_state": {"method": "r²SCAN", "program": "our DFT code", "energy_above_hull_meV_per_atom": 6, "magnetic_order": "none"}, "notes_on_the_results": {"notes": ["The remaining notes are on the crystal's structure and ground state.", "The crystal lies 6 meV per atom above another structure of this formula, one from OQMD in space group Pc."]}, "run_times": {"this_property": ["Our DFT code, r²SCAN single point with Bader charges (32 atoms, 120 k-points): 15 s on 16 vCPUs (AMD EPYC)."]}}